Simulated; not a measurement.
{"formula": "Sr2Zn2As3", "space_group": "C2/m", "property": "pair of antisites", "of": {"defect": "As and Zn on each other's sites", "ends_as": "another defect, in which an exchanged atom lies far from the site that it was given", "charge": 0}, "method": {"name": "r²SCAN supercell, relaxed in a fixed cell", "program": "dft", "known_error": "It wasn't checked against measurement; in our tests larger cells changed it by up to 0.52 eV, and may change it by more where the two atoms aren't neighbours or leave their sites."}, "notes": ["Two nearby atoms of unlike elements, from among As, Sr and Zn, were exchanged in a supercell of 70 atoms that repeats every 12.0 Å, and all atoms were relaxed in the fixed cell.", "Only the neutral defect was calculated, though in a crystal with a gap a charged one may cost less.", "An element's sites are numbered in the order in which the structure lists them."], "caution": "The crystal's structure or ground state is in some doubt; see the notes after the results.", "values": {"energy_to_exchange_two_nearby_atoms_eV": 2.49}, "structure": {"cell": {"a": 16.28, "b": 4.28, "c": 11.967, "beta": 126.31}, "sites": [["Sr", "4i", 0.1069, 0, 0.4505], ["Sr", "4i", 0.2337, 0, 0.8369], ["Zn", "4i", 0.0879, 0, 0.1493], ["Zn", "4i", 0.4618, 0, 0.187], ["As", "4i", 0.109, 0, 0.9563], ["As", "4i", 0.3498, 0, 0.7059], ["As", "4i", 0.4252, 0, 0.3751]], "relaxed_in": "r²SCAN", "starting_structure": "a measured one from the Crystallography Open Database"}, "ground_state": {"method": "r²SCAN", "program": "dft", "energy_above_hull_meV_per_atom": 0, "magnetic_order": "none"}, "notes_on_the_results": {"notes": ["The cheapest pair that stays exchanged is As3–Zn1 (4.46 Å), whose exchange takes 2.49 eV.", "The exchanged As ends 2.1 Å from the site that it was given, so the energy is that of what the swap turns into, and not of a plain pair of antisites. The distances that shorten by 0.4 Å or more, to under 3.6 Å, are 2 As–Sr from 3.53 to 3.13 Å, 2 As–Sr from 4.90 to 3.23 Å and 1 As–Zn from 4.46 to 2.87 Å. One As atom moves by 2.1 Å.", "The crystal's gap in r²SCAN is 0.34 eV, and the swap leaves 2.0 empty states in it, about 0.3 eV above the valence band.", "One Sr lies 6.9 Å away, about as far as the supercell reaches, yet its bond to one As, which is 4.3 Å from the defect, goes from 3.24 to 3.35 Å. So the distortion may be that of the defect and its copies together, and a lone one's may differ. A learned potential (PET-OMat) gave DFT its first guesses, and found no other low minimum by pushing the atoms around this pair, leaving aside any in which it goes back. Also relaxed: Sr2–Zn1 (3.53 Å) from its first guess, 0.19 eV higher; Sr2–Zn2 (3.59 Å), 0.21 eV higher; Sr2–Zn1 (3.53 Å) from a pushed guess, 0.39 eV higher; As3–Zn2 (2.65 Å), 0.52 eV higher; Sr1–Zn2 (5.51 Å), 0.76 eV higher; As1–Zn1 (2.53 Å), 0.90 eV higher; As2–Zn2 (2.53 Å), 1.12 eV higher; Sr1–Zn2 (5.66 Å) from a pushed guess, 1.20 eV higher; As1–Zn2 (2.55 Å), 1.21 eV higher; Sr1–Zn2 (5.66 Å) from its first guess, 1.23 eV higher; As1–Zn1 (2.66 Å), 1.37 eV higher; As3–Sr1 (3.31 Å), 3.23 eV higher; and 3 more. Sr1–Zn2 (3.36 Å), As2–Zn1 (2.56 Å), As1–Sr2 (3.10 Å), As3–Sr2 (3.15 Å), As3–Sr1 (3.24 Å) and As2–Sr2 (3.09 Å) don't count, since on relaxing one of the two atoms goes back to its own site. But the exchange of Sr1–Zn2 (3.36 Å) then leaves another defect, with an atom of Zn 2.8 Å from the nearest Zn site. That takes only about 1.5 eV, on the relaxation's k-points and with no further check, so the crystal may disorder more easily than its swap suggests. Further pairs were relaxed only with that potential, which puts Sr1–Zn1 (3.43 Å), Sr2–Zn2 (3.70 Å), As2–Zn1 (4.84 Å) and 10 more higher, though it can misrank them.", "The remaining notes are on the crystal's structure and ground state.", "In r²SCAN, a gap as narrow as this crystal's is often half the real one, or less."]}, "run_times": {"this_property": ["The learned potential PET-OMat, relaxations of a supercell with an antisite pair, 2 runs (70 atoms): 65 s (12 defect positions) and 69 s (21 defect positions) on 16 vCPUs (Intel Xeon).", "r²SCAN relaxation in a fixed cell, 10 runs (70 atoms, 8 k-points): from 2.7 min (7 steps) to 14 min (30 steps) on 4 vCPUs (Intel Xeon), summing to 70 min.", "r²SCAN relaxation in a fixed cell, 14 runs (70 atoms, 8 k-points): from 69 s (5 steps) to 4.7 min (27 steps) on 16 vCPUs, summing to 38 min.", "r²SCAN relaxation in a fixed cell (70 atoms, 8 k-points, 4 steps): 5 s on one H100 GPU.", "r²SCAN single point, 15 runs (70 atoms, 8 k-points, spin-polarised): 4 to 6 s each on one H100 GPU, summing to 74 s.", "r²SCAN single point, 23 runs: from 8 s (14 atoms, 40 k-points) to 8.8 min (70 atoms, 8 k-points, spin-polarised) on 4 vCPUs, summing to 1.7 h.", "r²SCAN single point, 10 runs (70 atoms): from 54 s (8 k-points, spin-polarised) to 2.9 min (32 k-points) on 16 vCPUs, summing to 15 min.", "Together these used 26 vCPU-hours and 79 s of an H100.", "Its runs, timed or not, include those on the perfect crystal."]}}